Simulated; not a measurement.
{"formula": "Ti3Mn4P4", "space_group": "Immm", "property": "magnetic ground state among collinear orders", "method": {"name": "r²SCAN", "program": "dft", "known_error": "On metals of V to Ni other than oxides and halides in our tests, it told rightly whether a magnet has a net moment or is an antiferromagnet in 82 of 96, made strong magnets' net moments 14% too large on average, and gave moments to 13 of 22 that have no magnetic order. Its competing phases and elements may have used any of our builds. Put on one zero, their energies agreed within 0.13 meV per atom in nine of ten, but about one magnetic run in fifty ended in another state."}, "notes": ["The moments are spins alone, and a site's is that within a sphere whose radius is about 0.4 of its atom's shortest bond.", "Plain r²SCAN's moments in the antiferromagnetic metals that we tested were about right where the measured ones are large, but 1 to 2 μB too high where those are about 2 μB or less. Plain r²SCAN also gives moments, small or large, to many metals that have no magnetic order."], "caution": "Some of these results are doubtful; see the notes after them.", "values": {"magnetic_order": "antiferromagnetic", "kind_of_order_is_decided_in_this_method": true, "net_moment_μB_per_formula_unit": 0.0, "site_moments_μB": {"Mn": [2.35, -2.35]}, "list_of_orders": [{"order": "the ground state's order (spins opposed in none of the Mn–Mn pairs at 2.59 Å, all at 2.67 Å and all at 4.30 Å)", "energy_meV_per_magnetic_atom": -29}, {"order": "parallel spins", "energy_meV_per_magnetic_atom": 0}, {"order": "spins opposed in none of the Mn–Mn pairs at 2.59 Å, none at 2.67 Å and all at 4.30 Å", "energy_meV_per_magnetic_atom": 2.3}, {"order": "spins opposed in half of the Mn–Mn pairs at 2.59 Å, half at 2.67 Å and half at 4.30 Å", "energy_meV_per_magnetic_atom": 23}, {"order": "spins opposed in all of the Mn–Mn pairs at 2.59 Å, all at 2.67 Å and all at 4.30 Å", "energy_meV_per_magnetic_atom": 59}]}, "structure": {"cell": {"a": 3.455, "b": 6.79, "c": 12.269}, "sites": [["Ti", "2a", 0, 0, 0], ["Ti", "4j", 0.5, 0, 0.3867], ["Mn", "8l", 0, 0.3017, 0.3261], ["P", "4h", 0, 0.204, 0.5], ["P", "4i", 0, 0, 0.2275]], "relaxed_in": "r²SCAN", "starting_structure": "a calculated one from the Alexandria database"}, "ground_state": {"method": "r²SCAN", "program": "dft", "energy_above_hull_meV_per_atom": 84}, "notes_on_the_results": {"notes": ["By their coarse meshes of k-points, the list's energies can be several meV off.", "Spins are parallel out to 2.64 Å, and opposed in all of the Mn–Mn pairs at 2.69 Å and in none at 3.45 Å.", "This is the lowest state found from 24 collinear starts. The list's distances and energies, per Mn, are from rougher runs with fewer k-points, on the structure relaxed from parallel spins. With the two compared states relaxed and with the full k-points, this state lies 38 meV per Mn below parallel spins. The list leaves out further states, from +24 up."]}}